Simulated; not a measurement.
{"formula": "Sc2IrPd3Ge4", "space_group": "P-4m2", "property": "electric field gradients and quadrupole couplings", "method": {"name": "r²SCAN", "program": "our DFT code", "known_error": "These runs use's own PAW data, which differ from the ground state's."}, "notes": ["The gradients are for atoms at rest. Vzz is the tensor's principal value of largest size. A coupling is the size of eQVzz/h, for the isotope's tabulated quadrupole moment Q (Stone, IAEA, INDC(NDS)-0833, 2021). A site's number counts its element's sites in the structure's order.", "Spin–orbit coupling is left out, which can move the gradients at and beside Ir. In our tests it moved some heavy elements' by next to nothing, and Bi's in Bi₂Se₃ by over half."], "caution": "Some of these results are doubtful; see the notes after them.", "structure": {"cell": {"a": 3.941, "c": 11.051}, "sites": [["Sc", "2g", 0, 0.5, 0.2276], ["Pd", "1a", 0, 0, 0], ["Pd", "2g", 0, 0.5, 0.6472], ["Ir", "1b", 0.5, 0.5, 0], ["Ge", "1c", 0.5, 0.5, 0.5], ["Ge", "1d", 0, 0, 0.5], ["Ge", "2g", 0, 0.5, 0.8629]], "relaxed_in": "r²SCAN", "starting_structure": "a guess, made by putting other elements into a known structure and scaling its cell"}, "values": {"sites": {"Sc": {"Vzz_1e21_V_per_m2": 1.16, "asymmetry": 0.06, "isotope": "45Sc", "quadrupole_coupling_size_MHz": 6.16, "highest_NQR_line_MHz": 1.32}, "Pd1": {"Vzz_1e21_V_per_m2": 2.39, "asymmetry": 0.0, "isotope": "105Pd", "quadrupole_coupling_size_MHz": 38.1, "highest_NQR_line_MHz": 11.4}, "Pd2": {"Vzz_1e21_V_per_m2": -5.26, "asymmetry": 0.07, "isotope": "105Pd", "quadrupole_coupling_size_MHz": 83.9, "highest_NQR_line_MHz": 25.2}, "Ir": {"Vzz_1e21_V_per_m2": -5.94, "asymmetry": 0.0, "Vzz_axis": "along c", "isotope": "191Ir", "quadrupole_coupling_size_MHz": 117, "highest_NQR_line_MHz": 58.6}, "Ge1": {"Vzz_1e21_V_per_m2": -6.57, "asymmetry": 0.0, "isotope": "73Ge", "quadrupole_coupling_size_MHz": 31.1, "highest_NQR_line_MHz": 5.19}, "Ge2": {"Vzz_1e21_V_per_m2": -6.14, "asymmetry": 0.0, "isotope": "73Ge", "quadrupole_coupling_size_MHz": 29.1, "highest_NQR_line_MHz": 4.85}, "Ge3": {"Vzz_1e21_V_per_m2": -5.55, "asymmetry": 0.85, "isotope": "73Ge", "quadrupole_coupling_size_MHz": 26.3, "highest_NQR_line_MHz": 4.11}}}, "ground_state": {"method": "r²SCAN", "program": "our DFT code", "energy_above_hull_meV_per_atom": 130, "magnetic_order": "none"}, "notes_on_the_results": {"notes": ["By Löwdin's projections in our DFT code, Ir's d orbitals hold 8.10 electrons, and dxy + dx²−y² − (dxz + dyz)/2 − dz² is −0.02, with z along the axis of Vzz. These counts move charge from anions to cations, so they compare only between sites with like neighbours, and to about 0.03 electron. A positive imbalance makes Vzz more positive, but uneven p orbitals, which aren't counted, often outweigh it.", "The gradient at Pd1 and Pd2 is what is left of large parts that cancel. In our repeats of gradients over 0.3 × 10²¹ V/m² that passed our other checks, our DFT code's and VASP's sizes differed by over a quarter at 3 of 36 sites of Pd.", "The gradient at Ir is less sure than the known error says.", "At Sc, Pd1, Pd2, Ge1, Ge2 and Ge3, a coarser mesh of k-points may change the gradient by up to a quarter, or by 0.04 × 10²¹ V/m² where it is small.", "Where the asymmetry is near 1, Vzz's sign and axis say little."]}, "run_times": {"this_property": ["Our DFT code, r²SCAN single point with electric field gradients (10 atoms, 2,250 k-points): 4.0 min on 4 vCPUs (Intel Xeon).", "Our DFT code, r²SCAN single point with electric field gradients on a coarser k-mesh as a check (10 atoms, 1,024 k-points): 2.0 min on 4 vCPUs (Intel Xeon).", "Our DFT code, r²SCAN single point (10 atoms, 486 k-points): 47 s on 4 vCPUs (AMD EPYC).", "Together these used 27 vCPU-minutes."]}}